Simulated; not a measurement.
{"formula": "Ag3CuS2", "space_group": "I4_1/amd", "property": "the band gap in LAK, TASK, mTASK or HLE17, semilocal stand-ins for a hybrid", "method": {"name": "a meta-GGA made for gaps, starting from the crystal as relaxed in r²SCAN", "program": "VASP 6.6.1", "settings": {"functional": "mTASK"}, "run_in": "mTASK", "in_general": "Each meta-GGA is self-consistent on the ground state's structure and magnetic order, without spin–orbit coupling. Against measured gaps, our mean signed errors for s–p semiconductors and for insulators over 4.5 eV were: TASK +0.1 and −0.5 eV, mTASK +0.4 and +0.5, LAK −0.2 and −2.4, HLE17 −0.3 and −1.7, and r²SCAN −0.6 and −2.5. All were low for oxides with empty d shells, and TASK averaged −0.7 in oxides and fluorides. VASP gives the levels, and our own scripts find the band edges. Any check in GPAW calls Libxc through a wrapper of our own for LAK and HLE17, and makes some of its PAW files afresh."}, "structure": {"origin_choice": 2, "cell": {"a": 8.537, "c": 12.064}, "sites": [["Ag", "8c", 0, 0, 0], ["Ag", "16g", 0.3153, 0.5653, 0.875], ["Cu", "8e", 0, 0.25, 0.2245], ["S", "16h", 0, -0.0023, 0.2131]], "relaxed_in": "r²SCAN", "starting_structure": "a measured one from the Crystallography Open Database"}, "values": {"band_gap_in_mTASK_in_eV": 0.94, "excess_of_the_least_direct_gap_over_the_band_gap_in_mTASK_in_eV": 0}, "notes_on_the_results": {"notes": ["Band gap in mTASK, by VASP, on the structure that r²SCAN gave: 0.94 eV, direct, at Γ.", "Band gap in r²SCAN itself, by our DFT code in the ground state: 0.47 eV, direct, at Γ."]}, "run_times": {"this_calculation": ["VASP, mTASK ground state and band-edge search (24 atoms, 75 k-points): 45 min on 16 vCPUs (AMD EPYC)."]}}